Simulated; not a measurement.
{"formula": "Sr2Pt4CuAl3", "space_group": "P-4m2", "property": "relaxed structure and formation energy", "method": {"name": "r²SCAN", "program": "our DFT code", "known_error": "On alloys and other crystals with few anions or none in our tests, it missed measured formation enthalpies by 0.05 eV per atom and volumes by 1.5% on average. Its competing phases and elements may have used any of our builds. Put on one zero, their energies agreed within 0.13 meV per atom in nine of ten, but about one magnetic run in fifty ended in another state."}, "notes": ["A learned potential took the relaxation's first steps, and DFT finished it. No distortion of lower symmetry was looked for, except any that an order of spins or orbitals brings, so the crystal may be unstable against one.", "The values with spin–orbit coupling rest on a further run, with no atom moved. All the others leave it out. In our tests on six compounds, our DFT code and VASP differed by 0.01 eV per atom on average in the coupling's effect on the formation energy.", "The hull is built from a list of measured and predicted phases of these elements, in the same method. Most of those were relaxed by a learned potential and then loosely by DFT, which in a few left the potential's cell as it was.", "In our tests the cohesive energies of 22 transition metals missed by 0.4 eV per atom on average, and a compound carries its elements' errors in proportion.", "The states at the Fermi level are averaged over about 0.1 eV.", "A label such as Pt1 counts that element's sites, in the structure's order.", "The formation energy is relative to fcc Sr (ferromagnetic in r²SCAN, unlike the real metal; the moments lower that metal by about 8 meV per Sr atom), fcc Pt, fcc Cu and fcc Al.", "Our list of phases has no other structure of this formula, so none was compared."], "values": {"formation_energy_eV_per_atom": -0.927, "energy_above_hull_meV_per_atom": 34, "cohesive_energy_eV_per_atom": 5.03, "band_gap_eV": 0.0, "states_at_fermi_level_per_eV_per_atom": 0.4, "unenhanced_sommerfeld_coefficient_mJ_per_K2_per_mol_of_atoms": 0.94, "density_g_per_cm3": 9.43, "volume_Å3_per_atom": 19.36, "magnetic_order": "none", "formation_energy_with_spin_orbit_eV_per_atom": -0.899, "band_gap_with_spin_orbit_eV": 0.0, "states_at_fermi_level_with_spin_orbit_per_eV_per_atom": 0.42, "dimensions_of_bonding": 3, "is_polar": false, "nearest_neighbours_Å": {"Pt–Al": 2.5, "Pt–Cu": 2.56, "Sr–Pt": 3.3}, "neighbours": {"Sr": "8 Pt (4 at 3.30 and 4 at 3.37 Å), 2 Cu at 3.33 Å and 6 Al (2 at 3.33 and 4 at 3.36 Å)", "Pt1 and Pt2": "4 Al at 2.51 Å, 4 Pt at 3.08 Å and 4 Sr at 3.37 Å [distorted cuboctahedron]", "Pt3": "3 Al (1 at 2.50 and 2 at 2.56 Å), 2 Cu at 2.56 Å and 4 Sr at 3.30 Å", "Cu": "4 Pt at 2.56 Å, 4 Al at 3.08 Å and 4 Sr at 3.33 Å [distorted cuboctahedron]", "Al1": "4 Pt at 2.56 Å, 4 Cu at 3.08 Å and 4 Sr at 3.33 Å [distorted cuboctahedron]", "Al2": "5 Pt (1 at 2.50 and 4 at 2.51 Å) and 4 Sr at 3.36 Å"}, "shortest_distances_of_other_pairs_Å": {"Al–Al": 3.96}, "lowest_mixture_of_other_formulas": [{"formula": "SrPt3Al2", "space_group": "P6/mmm", "share_of_atoms": 0.4, "formation_energy_eV_per_atom": -1.106}, {"formula": "SrPt2Al2", "space_group": "I4/mmm", "share_of_atoms": 0.333, "formation_energy_eV_per_atom": -1.071, "structure_is_from": "OQMD"}, {"formula": "Sr2Pt2Al", "space_group": "C2/c", "share_of_atoms": 0.167, "formation_energy_eV_per_atom": -0.971, "structure_is_by_analogy": true}, {"formula": "Cu", "share_of_atoms": 0.1}], "energy_above_that_mixture_meV_per_atom": 34}, "structure": {"cell": {"a": 4.362, "c": 10.178}, "sites": [["Sr", "2g", 0, 0.5, 0.2529], ["Pt", "1a", 0, 0, 0], ["Pt", "1b", 0.5, 0.5, 0], ["Pt", "2g", 0, 0.5, 0.6326], ["Cu", "1c", 0.5, 0.5, 0.5], ["Al", "1d", 0, 0, 0.5], ["Al", "2g", 0, 0.5, 0.8783]], "relaxed_in": "r²SCAN", "before_relaxation": {"source": "a calculated one from the Alexandria database", "space_group": "P-4m2", "cell": {"a": 4.397, "c": 10.261}, "sites": [["Sr", "2g", 0, 0.5, 0.2528], ["Pt", "1a", 0, 0, 0], ["Pt", "1b", 0.5, 0.5, 0], ["Pt", "2g", 0, 0.5, 0.6338], ["Cu", "1c", 0.5, 0.5, 0.5], ["Al", "1d", 0, 0, 0.5], ["Al", "2g", 0, 0.5, 0.8786]]}}, "notes_on_the_results": {"notes": ["No lower state came from starting with parallel or opposed spins."]}, "run_times": {"relaxation_and_ground_state": ["The learned potential PET-MAD, first guess at the structure, which DFT may not use (10 atoms): 15 s on 4 vCPUs (AMD EPYC).", "Our DFT code, r²SCAN single point, 9 runs (10 atoms): from 12 s (192 k-points, light settings) to 30 s (486 k-points) on 4 vCPUs (AMD EPYC), summing to 3.0 min.", "Our DFT code, r²SCAN single point, 3 runs (20 atoms, spin-polarised, light settings): from 19 s (98 k-points) to 37 s (128 k-points) on 16 vCPUs, summing to 76 s.", "Our DFT code, r²SCAN relaxation (10 atoms, 196 k-points, 4 steps): 27 s on 4 vCPUs (AMD EPYC).", "Our DFT code, r²SCAN single point with band energies (10 atoms, 256 k-points, bands at 126 k-points): 14 s on 16 vCPUs (AMD EPYC).", "Our DFT code, r²SCAN single point with density of states (10 atoms, 147 k-points, 1,176-point k-mesh for the density of states): 15 s on 16 vCPUs (AMD EPYC).", "Our DFT code, r²SCAN+SOC single point with density of states (10 atoms, 147 k-points, 1,176-point k-mesh for the density of states): 35 s on 16 vCPUs (AMD EPYC).", "Together these used 52 vCPU-minutes."]}}